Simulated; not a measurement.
{"fragment": "SiH2CH3", "formula": "SiCH5", "covered_by": "(EtCp)*, 3 in the cell, or 1.9 a nm²", "abbreviations": {"EtCp": "ethylcyclopentadienyl, C7H9"}, "face": "NiSi(111)", "about": "Part of a network of reactions for the thermal atomic layer deposition of NiSi on itself. The slab was cut from the crystal at rev-vdW-DF2's lattice (a = 5.156, b = 3.364, c = 5.600 Å), and is 8.2 Å thick, with its lowest 57% of atoms held and Ni and Si outermost. In rev-vdW-DF2 it had the lowest surface energy, by only 1 to 3%, of 39 endings of 9 low-index faces that aren't polar, each in its smallest cell, at chemical potentials midway between those of the film's equilibria with its two neighbouring solids. In rev-vdW-DF2's tests of this slab with Cl, CO and an adatom, a finer k-mesh than the energies' moved an energy of adsorption by up to 0.01 eV (0.8%), a wider cell (where the site was the same) by 0.009 eV (0.7%), and more held layers by 0.03 eV (2.3%), where the percentages are of those energies' mean size.", "method": "Plane-wave PAW DFT in our DFT code. rev-vdW-DF2 made the structures and vibrations, from starts that learned potentials proposed, and r²SCAN+rVV10, optB88-vdW and RPBE are single points on those structures. optB88-vdW is close kin to rev-vdW-DF2, so their agreement shows little. RPBE has no dispersion, so it binds large fragments too weakly, to the slab and to each other. A star marks what is adsorbed. Energies are electronic, with no zero-point energy unless they say so. PET-MAD ran with D3 dispersion. The slab is Ni56Si64, with its lowest 68 atoms held, in a cell of 1.54 nm² by 27.5 Å, with a dipole correction. Its k-mesh is 2×2 shifted for structures and 3×3 shifted for energies, which are extrapolated from a Gaussian smearing of 0.2 eV. Each energy had a search for lower electronic states. rev-vdW-DF2's also tested for a magnet, and the other methods have spin only where it found one. In a bond or a structure the slab's atoms are marked (s) and the layer's (l), and z is from the slab's highest atom under the layer alone. Atoms count as bonded within 1.22 times the sum of their covalent radii plus 0.1 Å, and hollows of different stacking aren't told apart. Wavenumbers are with the slab held still, so by the reduced mass the stretch of a bond to one of its atoms is too low, by up to about half where that atom is much the lighter. The layer is held still too, so the stretch of a heavy atom's bond to one of its light atoms can be several times too low. The layer's copies are spectators, and whatever the equation names is added to them. Every structure has that same count, which stay whole on the slab but are arranged anew, and its energy is taken against the layer alone, as its own search arranged it, which needn't be the lowest way. What is added can squeeze the spectators into the rest of a small cell, which can cost more than on a wide face at this coverage. Only a metal atom that is added, bare or in a complex, may bond to spectators, and not if one of its ligands is their like. Any other bond to one counts as another species, and so as another step. Whether such a layer would form, or last at a process's temperature, isn't tested here.", "the_layer_alone_in_rev-vdW-DF2": {"copies_by_their_bonds": {"C to 1 Si (×3)": 3}}, "known_errors": ["Against 9 binding energies of H, O and small molecules on Ru, Rh and Ir, derived from measurements, the mean absolute error was 0.33 eV (29% of the mean size) in rev-vdW-DF2, 0.49 (43%) in r²SCAN+rVV10, 0.33 (29%) in optB88-vdW and 0.29 (25%) in RPBE. In rev-vdW-DF2, all of them were too strong. RPBE's error is mostly that of NH₃ and two alkanes, which it binds too weakly or not at all. In rev-vdW-DF2, 7 differences between them of over 0.2 eV (0.61 on average) were 25% off, and 100% had the right sign. So rev-vdW-DF2 missed our pass mark (0.2 eV and 25%, with differences under 50% off and 85% right in sign). Trends between faces are barely tested. No measured case had a halogen, a precursor or a large ligand, or was on Mo or a compound.", "That check is of clean faces. Among spectators only two values were checked, water's binding among O on Ru and CO's barrier to burning among O on Rh (with 0.44 of a layer, against the measured 0.5), and the mean absolute error was 0.18 eV (20% of the mean size) in rev-vdW-DF2, 0.33 (37%) in r²SCAN+rVV10, 0.18 (21%) in optB88-vdW and 0.27 (30%) in RPBE. These are too few for a pass.", "A lower arrangement may exist. A fragment that is no step's reactant has seldom had such a start.", "Of 161 random states and tops on covered faces, a search twice as long from another seed found one lower by over 0.1 eV for 29 (18%), by 1.12 eV at most, and only a higher one for 25. It found one for 1 of the 2 that had none.", "In 14 random cases with no spin in the narrower cells, VASP's r²SCAN+rVV10 gave the saddles' heights over their two ends within 0.008 eV of this program's on average (1.0% of their mean size), and 0.04 eV at worst."], "search": "The learned potential PET-MAD relaxed 64 starts, and then 32 changes to the lowest. Some were set aside, as it bonded to a spectator (9 starts); a spectator broke up (1 start). Another learned potential relaxed the lowest again. DFT relaxed 4 of the proposed structures.", "reaction": "CH4(g) + SiH4(g) → SiH2CH3* + 1.5 H2(g)", "its_energy_eV": {"covered": {"rev-vdW-DF2": -0.7, "r²SCAN+rVV10": -0.75, "optB88-vdW": -0.79, "RPBE": -0.06, "range": "0.73 eV, 127% of their mean size (0.09 eV without RPBE)", "signs": "agree"}, "clean": {"rev-vdW-DF2": -0.72, "r²SCAN+rVV10": -0.8, "optB88-vdW": -0.75, "RPBE": -0.15}}, "rise_from_the_clean_face_eV": {"rev-vdW-DF2": 0.02, "r²SCAN+rVV10": 0.06, "optB88-vdW": -0.03, "RPBE": 0.09, "range": "0.12 eV, of values near zero (0.09 eV without RPBE)", "signs": "too near zero to tell"}, "in_rev-vdW-DF2": {"bonded": "Si to 1 Si", "bonded_on_the_clean_face": "Si to 1 Si", "bonds_to_the_slab_Å": {"Si5–Si(s)": [2.36]}, "own_bonds_Å": {"C1–H2": 1.1, "C1–H3": 1.1, "C1–H4": 1.1, "C1–Si5": 1.89, "Si5–H6": 1.5, "Si5–H7": 1.5}, "bader_charge_e": -0.0, "bader_charges_e": {"C1": -0.69, "H2": 0.01, "H3": 0.01, "H4": 0.0, "Si5": 1.99, "H6": -0.66, "H7": -0.66}, "work_function_eV": {"the_layer_alone": 3.83, "with_it": 3.9}, "wavenumbers_cm-1": "46 67 105 145 154 279 432 574 647 673 832 855 906 1222 1400 1407 2097 2103 2938 3010 3017", "to_the_nearest_spectators_Å": ["H6–H(l) 2.31", "H4–H(l) 2.35", "H2–H(l) 2.42"], "structure_Å": "C1 0.00 0.00 3.25; H2 -0.48 -0.92 2.88; H3 -0.15 0.07 4.34; H4 1.08 -0.08 3.05; Si5 -0.72 1.51 2.37; H6 -0.06 2.74 2.94; H7 -2.18 1.63 2.68; Si(s) -0.35 1.34 0.05; H(l) 1.29 4.39 2.05; H(l) 2.51 -1.67 2.06; H(l) -1.61 -2.98 2.33"}, "notes": ["Some of the clean face's values are from a cell of another width."], "run_times": ["a search for a fragment's layers with the learned potential PET-MAD (200 atoms): 2,948 s on 16 vCPUs (AMD EPYC).", "anneals by molecular dynamics, and relaxations with a learned potential, and not DFT (168 atoms): 89 s on one shared H100.", "relaxations with a learned potential, and not DFT, 2 runs (168 to 175 atoms): 1 to 2 s each on one shared H100.", "rev-vdW-DF2 relaxation of a slab in our DFT code, 8 runs (168 to 175 atoms): 301 to 651 s each on 16 vCPUs (AMD EPYC, Intel Xeon).", "rev-vdW-DF2 single point on a slab in our DFT code, with a search for lower electronic states, 4 runs (168 to 175 atoms): 46 to 2,026 s each on 16 vCPUs (AMD EPYC, Intel Xeon).", "a search for a fragment's poses with the learned potential PET-MAD (127 atoms): 228 s on 16 vCPUs (AMD EPYC).", "a search for a fragment's poses among spectators with the learned potential PET-MAD (175 atoms): 802 s on 16 vCPUs (AMD EPYC).", "r²SCAN+rVV10 single point on a slab in our DFT code, with a search for lower electronic states, 2 runs (168 to 175 atoms): 270 to 475 s each on 16 vCPUs (AMD EPYC).", "optB88-vdW single point on a slab in our DFT code, with a search for lower electronic states, 2 runs (168 to 175 atoms): 100 to 131 s each on 16 vCPUs (AMD EPYC).", "RPBE single point on a slab in our DFT code, with a search for lower electronic states, 2 runs (168 to 175 atoms): 120 to 127 s each on 16 vCPUs (AMD EPYC, Intel Xeon).", "rev-vdW-DF2 force constants of an adsorbate by finite differences in our DFT code, 2 runs (175 atoms): 983 to 1,252 s each on 16 vCPUs (Intel Xeon)."]}